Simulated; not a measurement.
{"material": "amorphous SiO₂/largely crystalline HfO₂ with an oxide layer of 75% Sm and 25% Ti", "family": "dipole layers between amorphous silica and largely crystalline hafnia", "design": {"dopant": "Ti", "codopant": "Sm", "share": 75}, "added_cations_1e14_per_cm2": {"Sm": 5.44, "Ti": 1.81}, "method": "Learned potentials made this structure. NEP89 quenched the two films, and PET-MAD relaxed them, and then, with every mass set to 25 u, melted the middle of the stack at 5000 K, held it at 3200 K for 4.5 ps, cooled it to 1400 K in 9 ps and then to 100 K, and relaxed it. r²SCAN in our DFT code at 500 eV (PAW, Γ point, dipole correction) then relaxed it for up to 12 steps, towards 0.12 eV/Å. Atoms tagged 0 stayed where the potentials put them, and those tagged 2 moved as one body. The undoped stacks' and crystalline oxides' values were calculated beforehand in our DFT code, with the same PAW files. A threshold shift is the vacuum step of a blank, which is the same stack with a layer of HfO₂, less this stack's. The learned potential is poor for open 4f shells, so it melted Y in place of Sm, and only the DFT relaxation tells the two apart. There Sm is trivalent, with its 4f electrons held in the core, so their levels are left out of the gap.", "check_against_measurements": "This method missed its check: for six elements, differences between mean shifts were 0.32 V off, where 0.25 was allowed and predicting no change gives 0.44. That supports a large change's direction, and not its size. The other quantities are unchecked. No measured shift was compared for Sm. Measured with Ti alone, in other stacks: about +0.25 V for 1 nm of its oxide (Maeng et al., Applied Physics Letters 96, 082905, 2010).", "limits": "There is no silicon channel, gate metal or fixed charge, and the layer was put at the interface by hand. The potentials have no explicit long-range electrostatics. PET-MAD's energies favour large dipoles more than r²SCAN's do, so it probably exaggerates differences between layers. The slab's free faces can set its gap. The melt's height is fixed by an assumed volume for each oxide, which the added thickness mostly repeats.", "note": "This is one small glass. Its step scatters from glass to glass by 0.6 to 1.2 V, depending on the layer, so only the mean of many is a prediction. A state's shares are as our DFT code divides it among the atoms, and another division would give other shares.", "caution": "Some of these results are doubtful; see the notes after them.", "zero_of_the_shifts": "The blank only adds HfO₂ to HfO₂, which should shift nothing, yet its vacuum step lies 0.26 ± 0.05 V from that of the stack with no layer, for an unknown cause. So the zero of these shifts is unsure by about that much, and those from the blank were mostly more negative than the measured ones.", "threshold_shift_of_all_cells_V": {"mean": -0.375, "standard_error": 0.073, "cells": 128, "mean_from_the_stack_with_no_layer": -0.11}, "r2SCAN": {"vacuum_step_hafnia_less_silica_eV": -0.729, "slab_gap_eV": 3.467, "highest_filled_state_shares": {"Si": 0.0, "O": 0.94, "Hf": 0.03, "Sm": 0.02, "Ti": 0.0}, "lowest_empty_state_shares": {"Si": 0.0, "O": 0.19, "Hf": 0.03, "Sm": 0.01, "Ti": 0.76}, "threshold_shift_V": -1.353, "largest_force_left_eV_per_angstrom": 0.11, "dopants": {"Sm": {"effective_coordination_number": 4.92, "oxygen_bond_angstrom": 2.305, "share_of_its_oxygens_on_Si": 0.56, "share_of_its_oxygens_on_Hf": 0.32}, "Ti": {"effective_coordination_number": 4.6, "oxygen_bond_angstrom": 1.902, "share_of_its_oxygens_on_Si": 0.27, "share_of_its_oxygens_on_Hf": 0.45}}, "Si_O_Si_bridges": 41, "oxygens_on_one_Si": 15, "O_O_bonds": 0}, "structure_from_the_learned_potentials": {"cell_angstrom": [10.5, 10.5, 29.0], "elements": "Si Si Si O O Si O Si O O O O O Si O Si O Si O O O Si O O Si O O O O O Si Si Si O Si Si O Si O O O O Si O Si O O O O O Si Si O O O Si Si O O O Si O O Si O O O O O O O O Hf O O O Hf O O O O O O O O O O O Hf Hf O O O O Hf O Hf Hf Hf Hf Hf O O O O Hf O Hf O Hf Hf O O O O Hf O O Hf O Hf Hf Hf O O Hf Hf O Hf Hf O O O O Hf O O O O O O O O O O Sm O O O Sm O Ti O Ti Sm O Sm O O O O Sm Sm O O", "tags": "100000100111101010100010000011111100110000011010001111111110111101101000122212212212222111111221112121211212122211211122211221112212212111221221111111111111111111111", "positions_angstrom": [[4.731, 5.724, 11.805], [4.351, 6.326, 8.92], [2.448, 8.462, 8.071], [2.838, 4.144, 6.231], [7.627, 9.33, 5.373], [5.653, 1.527, 7.821], [4.786, 1.104, 9.184], [7.677, 0.293, 6.068], [6.146, 0.677, 6.501], [9.604, 2.396, 12.98], [2.777, 0.179, 10.752], [4.055, 6.459, 10.491], [1.01, 3.935, 12.603], [7.079, 5.138, 6.174], [8.662, 7.447, 12.526], [1.261, 4.443, 6.481], [2.453, 3.866, 10.525], [0.442, 7.311, 6.422], [5.02, 0.176, 12.175], [1.574, 8.473, 6.688], [0.241, 3.421, 5.68], [9.214, 2.897, 5.996], [9.076, 4.804, 11.858], [8.537, 1.519, 5.337], [8.112, 7.9, 6.004], [5.745, 7.101, 8.762], [7.882, 7.853, 7.624], [10.353, 6.924, 7.873], [0.01, 3.121, 10.31], [8.906, 0.979, 9.777], [0.037, 7.659, 9.35], [8.74, 10.006, 10.486], [8.962, 6.366, 11.349], [10.401, 6.637, 10.593], [7.291, 6.694, 8.614], [4.309, 4.074, 6.91], [3.474, 5.713, 15.258], [3.21, 9.152, 18.012], [3.362, 9.729, 8.419], [4.557, 2.524, 7.222], [8.149, 4.062, 5.612], [8.451, 0.153, 7.486], [8.473, 1.536, 8.354], [9.566, 8.918, 9.651], [3.137, 0.64, 9.259], [7.405, 5.312, 7.765], [1.493, 8.33, 9.357], [3.285, 7.091, 7.986], [7.002, 2.208, 8.424], [9.685, 7.836, 5.569], [3.466, 0.574, 12.184], [10.143, 3.578, 11.85], [7.914, 6.503, 10.086], [2.472, 0.073, 18.469], [7.267, 9.531, 10.815], [8.548, 1.14, 12.712], [2.631, 3.69, 12.337], [2.649, 10.394, 13.363], [9.453, 10.435, 11.957], [4.376, 4.826, 8.344], [2.843, 4.181, 15.29], [5.401, 6.85, 12.797], [3.466, 5.06, 12.559], [1.407, 3.349, 9.414], [0.984, 4.418, 8.101], [2.104, 1.869, 8.837], [3.545, 2.238, 12.006], [9.368, 2.627, 7.594], [7.475, 9.99, 17.638], [7.318, 6.586, 5.439], [1.026, 5.926, 5.843], [5.529, 4.662, 5.984], [0.969, 9.766, 19.594], [3.788, 6.382, 21.84], [6.275, 1.136, 23.599], [3.788, 9.882, 21.842], [6.605, 2.868, 19.625], [6.318, 6.383, 21.643], [1.07, 6.378, 21.664], [5.137, 4.59, 20.005], [6.274, 4.634, 23.597], [3.476, 1.129, 23.66], [0.157, 2.518, 17.775], [8.715, 8.13, 23.663], [1.03, 4.629, 23.62], [6.275, 8.139, 23.593], [9.045, 2.876, 21.848], [0.093, 1.158, 19.978], [6.271, 9.859, 19.474], [7.012, 2.95, 16.328], [2.984, 2.579, 18.793], [10.377, 4.67, 19.684], [7.629, 4.842, 19.608], [6.317, 9.889, 21.639], [2.327, 6.38, 23.243], [5.919, 1.155, 16.063], [1.252, 6.374, 19.446], [8.992, 4.891, 18.026], [10.162, 1.127, 22.143], [9.079, 1.098, 18.178], [7.568, 9.881, 23.227], [2.419, 5.941, 17.857], [1.072, 9.881, 21.662], [7.95, 0.155, 13.902], [2.368, 4.695, 19.93], [2.327, 2.878, 23.243], [8.877, 4.104, 16.15], [10.16, 4.627, 22.145], [8.686, 8.698, 15.813], [7.568, 6.38, 23.23], [2.327, 9.88, 23.244], [9.044, 9.878, 21.846], [10.485, 8.04, 20.042], [1.249, 4.492, 15.627], [6.32, 2.879, 21.64], [1.188, 2.981, 19.508], [7.73, 6.429, 17.567], [3.544, 3.448, 16.563], [7.568, 2.877, 23.229], [3.475, 8.13, 23.659], [4.906, 4.632, 22.124], [3.816, 4.56, 18.405], [6.385, 6.471, 19.384], [1.072, 2.874, 21.661], [3.79, 2.881, 21.844], [8.832, 8.199, 17.753], [4.043, 1.434, 17.455], [5.198, 8.135, 20.039], [4.905, 8.134, 22.121], [4.907, 1.132, 22.123], [7.628, 8.194, 19.409], [1.031, 8.131, 23.62], [8.714, 4.627, 23.661], [10.351, 6.628, 17.751], [10.161, 8.13, 22.145], [8.063, 2.963, 18.181], [7.734, 1.017, 19.69], [6.154, 8.87, 14.971], [1.031, 1.131, 23.62], [8.717, 1.126, 23.662], [2.829, 3.213, 14.023], [9.045, 6.379, 21.851], [3.474, 4.631, 23.658], [8.554, 1.419, 16.173], [5.673, 4.501, 11.318], [10.457, 2.658, 15.472], [5.214, 1.167, 19.913], [5.552, 3.003, 17.89], [2.435, 8.238, 19.171], [1.57, 6.711, 16.002], [6.246, 4.415, 15.324], [7.121, 10.204, 15.726], [2.722, 8.634, 16.558], [1.975, 10.048, 15.038], [5.548, 6.353, 15.545], [4.734, 9.768, 17.965], [9.699, 8.989, 13.912], [2.956, 0.787, 15.99], [7.391, 1.83, 11.91], [5.142, 6.087, 17.799], [1.092, 8.314, 14.583], [6.251, 8.88, 12.605], [5.626, 2.42, 11.065], [0.397, 0.382, 14.931], [10.14, 9.816, 18.081]]}, "structure_after_r2SCAN": {"cell_angstrom": [10.5, 10.5, 29.0], "elements": "Si Si Si O O Si O Si O O O O O Si O Si O Si O O O Si O O Si O O O O O Si Si Si O Si Si O Si O O O O Si O Si O O O O O Si Si O O O Si Si O O O Si O O Si O O O O O O O O Hf O O O Hf O O O O O O O O O O O Hf Hf O O O O Hf O Hf Hf Hf Hf Hf O O O O Hf O Hf O Hf Hf O O O O Hf O O Hf O Hf Hf Hf O O Hf Hf O Hf Hf O O O O Hf O O O O O O O O O O Sm O O O Sm O Ti O Ti Sm O Sm O O O O Sm Sm O O", "tags": "100000100111101010100010000011111100110000011010001111111110111101101000122212212212222111111221112121211212122211211122211221112212212111221221111111111111111111111", "positions_angstrom": [[4.728, 5.81, 11.786], [4.351, 6.326, 8.92], [2.448, 8.462, 8.071], [2.838, 4.144, 6.231], [7.627, 9.33, 5.373], [5.653, 1.527, 7.821], [4.785, 1.081, 9.146], [7.677, 0.293, 6.068], [6.146, 0.677, 6.501], [9.718, 2.362, 12.9], [2.79, 0.192, 10.726], [4.029, 6.526, 10.476], [1.028, 3.995, 12.546], [7.079, 5.138, 6.174], [8.631, 7.402, 12.47], [1.261, 4.443, 6.481], [2.449, 3.949, 10.463], [0.442, 7.311, 6.422], [5.117, 0.345, 12.024], [1.574, 8.473, 6.688], [0.241, 3.421, 5.68], [9.214, 2.897, 5.996], [9.077, 4.767, 11.815], [8.537, 1.519, 5.337], [8.112, 7.9, 6.004], [5.745, 7.101, 8.762], [7.882, 7.853, 7.624], [10.353, 6.924, 7.873], [0.039, 3.104, 10.272], [9.0, 1.003, 9.737], [0.063, 7.64, 9.346], [8.793, 10.017, 10.398], [8.961, 6.328, 11.316], [10.408, 6.621, 10.586], [7.291, 6.694, 8.614], [4.309, 4.074, 6.91], [3.641, 5.688, 15.107], [3.372, 9.168, 17.897], [3.362, 9.729, 8.419], [4.557, 2.524, 7.222], [8.149, 4.062, 5.612], [8.451, 0.153, 7.486], [8.473, 1.536, 8.354], [9.612, 8.916, 9.588], [3.139, 0.647, 9.232], [7.405, 5.312, 7.765], [1.523, 8.3, 9.372], [3.285, 7.091, 7.986], [7.002, 2.208, 8.424], [9.685, 7.836, 5.569], [3.552, 0.668, 12.094], [10.176, 3.574, 11.8], [7.929, 6.485, 10.059], [2.67, 0.094, 18.391], [7.306, 9.575, 10.656], [8.629, 1.141, 12.629], [2.649, 3.735, 12.247], [2.852, 10.449, 13.31], [9.508, 10.432, 11.856], [4.376, 4.826, 8.344], [2.991, 4.18, 15.17], [5.389, 6.905, 12.796], [3.469, 5.103, 12.495], [1.421, 3.363, 9.384], [0.984, 4.418, 8.101], [2.124, 1.891, 8.815], [3.554, 2.311, 11.859], [9.368, 2.627, 7.594], [7.637, 9.998, 17.535], [7.318, 6.586, 5.439], [1.026, 5.926, 5.843], [5.529, 4.662, 5.984], [1.099, 9.8, 19.415], [3.893, 6.408, 21.651], [6.38, 1.162, 23.41], [3.893, 9.907, 21.653], [6.737, 2.893, 19.444], [6.422, 6.408, 21.454], [1.175, 6.404, 21.475], [5.262, 4.612, 19.833], [6.379, 4.659, 23.408], [3.58, 1.154, 23.471], [0.275, 2.55, 17.633], [8.82, 8.156, 23.474], [1.134, 4.654, 23.431], [6.38, 8.164, 23.404], [9.149, 2.901, 21.659], [0.202, 1.175, 19.798], [6.4, 9.876, 19.307], [7.143, 2.943, 16.153], [3.106, 2.615, 18.64], [10.498, 4.687, 19.521], [7.756, 4.853, 19.431], [6.422, 9.915, 21.45], [2.432, 6.405, 23.054], [6.036, 1.146, 15.949], [1.383, 6.392, 19.283], [9.118, 4.899, 17.859], [10.267, 1.153, 21.954], [9.214, 1.126, 18.042], [7.673, 9.906, 23.038], [2.596, 5.997, 17.732], [1.176, 9.906, 21.473], [8.003, 0.173, 13.789], [2.489, 4.714, 19.773], [2.431, 2.904, 23.054], [8.991, 4.125, 15.994], [10.264, 4.653, 21.956], [8.842, 8.69, 15.728], [7.672, 6.406, 23.041], [2.431, 9.905, 23.055], [9.149, 9.904, 21.657], [10.586, 8.077, 19.833], [1.417, 4.499, 15.554], [6.424, 2.904, 21.451], [1.31, 3.013, 19.346], [7.87, 6.459, 17.407], [3.711, 3.45, 16.417], [7.672, 2.902, 23.04], [3.58, 8.155, 23.47], [5.011, 4.658, 21.935], [3.949, 4.584, 18.247], [6.515, 6.487, 19.216], [1.177, 2.899, 21.472], [3.895, 2.906, 21.655], [9.0, 8.208, 17.672], [4.179, 1.46, 17.344], [5.308, 8.155, 19.848], [5.01, 8.159, 21.932], [5.012, 1.157, 21.934], [7.756, 8.205, 19.283], [1.136, 8.156, 23.431], [8.818, 4.652, 23.472], [10.489, 6.626, 17.608], [10.265, 8.155, 21.956], [8.197, 2.975, 18.013], [7.858, 1.052, 19.546], [6.301, 8.895, 14.898], [1.136, 1.157, 23.431], [8.822, 1.152, 23.473], [2.866, 3.201, 13.907], [9.15, 6.405, 21.662], [3.579, 4.657, 23.469], [8.669, 1.396, 16.028], [5.736, 4.668, 11.269], [10.65, 2.643, 15.28], [5.318, 1.183, 19.695], [5.696, 3.036, 17.718], [2.556, 8.254, 19.026], [1.696, 6.745, 15.833], [6.392, 4.331, 15.057], [7.266, 10.234, 15.652], [2.848, 8.715, 16.435], [2.118, 10.077, 14.945], [5.777, 6.38, 15.362], [4.896, 9.756, 17.786], [9.837, 8.959, 13.775], [2.993, 0.875, 15.92], [7.522, 1.904, 11.828], [5.289, 6.081, 17.647], [1.319, 8.373, 14.366], [6.291, 8.965, 12.543], [5.73, 2.542, 10.948], [0.52, 0.352, 14.768], [10.306, 9.859, 17.882]]}, "notes_on_the_results": {"known_limit": "Where our DFT code holds a lanthanide's 4f shell in the core, it uses pslibrary's PAW files with an added f projector. That projector was set by agreement with VASP, so a repeat in VASP isn't wholly independent. "}, "run_times": ["melt and quench of 2 cells with the learned potential PET-MAD, 64 runs (165 atoms): 2,816 to 5,030 s each on 4 vCPUs (AMD EPYC, Intel Xeon).", "r²SCAN relaxation in our DFT code, 128 runs (165 atoms): 167 to 1,316 s each on 16 vCPUs (AMD EPYC, Intel Xeon).", "HSE06 single point in our DFT code, 4 runs (165 atoms): 504 to 948 s each on 16 vCPUs (AMD EPYC, Intel Xeon)."]}